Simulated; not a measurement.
{"formula": "CsMnBr3", "space_group": "P6_3/mmc", "property": "the elastic constants, and the bulk, shear and Young's moduli", "method": {"name": "small strains, starting from the crystal as relaxed in r²SCAN+rVV10", "program": "our DFT code", "run_in": "r²SCAN+rVV10", "as_run": ["Our DFT code strained the relaxed crystal, in r²SCAN+rVV10."], "in_general": "The cell is strained slightly along each independent direction, its atoms are relaxed, and the elastic constants are read from the stresses, in the ground state's own method and magnetic order. The moduli are Hill's means for a dense polycrystal at 0 K. They say how a perfect crystal gives at first, and nothing of when it yields or breaks. Our DFT code, VASP or ABINIT gives the forces and stresses, and our own scripts fit the constants to them. Outside our DFT code they also relax the atoms, and they correct VASP's stress for its cutoff."}, "notes": ["Our DFT code strained the relaxed crystal, in r²SCAN+rVV10."], "structure": {"cell": {"a": 7.555, "c": 6.385}, "sites": [["Cs", "2c", "1/3", "2/3", 0.25], ["Mn", "2a", 0, 0, 0], ["Br", "6h", 0.8362, 0.6724, 0.25]], "relaxed_in": "r²SCAN+rVV10", "starting_structure": "a measured one from the Crystallography Open Database"}, "values": {"bulk_modulus_in_GPa": 19, "shear_modulus_in_GPa": 9, "Young's_modulus_in_GPa": 24}, "notes_on_the_results": {"notes": ["Elastic constants in GPa (atoms relaxed under strains of about 1%, x along a and y in the plane of a and b, averaged over magnetic domains): C₁₁ = 35.2, C₁₂ = 12.1, C₁₃ = 7.4, C₃₃ = 46.6, C₄₄ = 4.9.", "A polycrystal, by Hill's mean: bulk modulus 18.9 GPa, shear modulus 9.1 GPa, Young's modulus 23.5 GPa, Poisson's ratio 0.29."]}, "run_times": {"this_calculation": ["Our DFT code, r²SCAN+rVV10 relaxation in a fixed cell for the elastic constants, 7 runs (20 atoms, 36 k-points, spin-polarised): from 49 s to 3.8 min (both of those: 4 steps) on 16 vCPUs, summing to 11 min."]}}